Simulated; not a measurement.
{"formula": "Ag2Zn5", "space_group": "C2/m", "property": "orbital make-up of the electronic states", "method": {"name": "r²SCAN, with Löwdin's projections of the states", "program": "our DFT code", "known_error": "In our tests on 61 crystals, our DFT code and VASP agreed within 0.05 eV on a centre and 1 point on a share nine times in ten, but another choice of orbitals often changes a share by 10 to 60% of itself, and typically moves a centre by 0.1 eV, or by 0.3 for an early metal's d and 0.7 for a metal's p."}, "notes": ["Our DFT code projects the states on free atoms' orbitals, made orthogonal by Löwdin's method, and our own script averages over energy, so counts and shares are approximate.", "A shell's centre is the mean energy of the middle 80% of its filled states, over all its element's atoms, and its marks are the means around their 10% and 90% points. Its count includes its share of the bonds, so a formally empty shell has one too.", "In our tests against measurement (in arXiv:1505.05245 and arXiv:2007.11150), r²SCAN put the d states of Zn and Cd 1.6 to 3.2 eV too high.", "Energies are from the Fermi level, and states are counted down to −12 eV, or −17 for Zn 3d. A shell may have gaps between its marks, so its centre is a mean and needn't be a level. Weight in a distant band can pull a mark far out, and the centre too.", "Densities of states are of both spins, and are converged to about 5%, except beside narrow peaks and in dips. Those at the Fermi level are averaged over about 0.1 eV, so beside a steep edge they take in its tail."], "caution": "Some of these results are doubtful; see the notes after them.", "structure": {"cell": {"a": 8.814, "b": 3.869, "c": 6.154, "beta": 97.1}, "sites": [["Ag", "4i", 0.428, 0, 0.278], ["Zn", "2a", 0, 0, 0], ["Zn", "4i", 0.145, 0, 0.4264], ["Zn", "4i", 0.2841, 0, 0.8541]], "relaxed_in": "r²SCAN", "starting_structure": "a calculated one from the Alexandria database"}, "values": {"filled_shells": {"Ag 4d": {"electrons_per_atom": 9.8, "centre_eV": -5.75, "lower_mark_eV": -7.3, "upper_mark_eV": -4.7}, "Zn 3d": {"electrons_per_atom": 10.0, "centre_eV": -8.01, "lower_mark_eV": -8.6, "upper_mark_eV": -7.3}}, "states_at_the_fermi_level_per_eV_per_atom": 0.2, "mean_states_per_eV_per_atom_in_ranges_from_the_fermi_level": {"−1.5 to 0 eV": 0.24, "−0.3 to 0 eV": 0.2, "0 to 0.3 eV": 0.21, "0 to 1.5 eV": 0.28}, "shares_at_the_fermi_level_percent": {"Ag 4d": 4, "Zn 3d": 1, "the rest": 95}, "states_at_the_fermi_level_per_eV_per_atom_of_its_element": {"Ag 4d": 0.027, "Zn 3d": 0.004}}, "ground_state": {"method": "r²SCAN", "program": "our DFT code", "energy_above_hull_meV_per_atom": 34, "magnetic_order": "none"}, "notes_on_the_results": {"notes": ["Within 1.5 eV of the Fermi level the density of states, per eV and atom and averaged over about 0.1 eV, is highest (0.31) at +1.00 eV. Within 1.5 eV of the Fermi level it is lowest (0.20) at +0.05 eV.", "The rest of the states lies in shells that aren't named, such as most elements' outer s, or in no orbital, as between the atoms. At the Fermi level it is so large that the named shells are a poor description. Most metals' empty p shells aren't projected on, so their neighbours' counts and shares take in part of that weight."]}, "run_times": {"this_property": ["Our DFT code, r²SCAN single point with density of states (7 atoms, 600 k-points, 3,971-point k-mesh for the density of states): 29 s on 16 vCPUs (AMD EPYC)."]}}